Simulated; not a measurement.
{"formula": "FeO(OH)", "space_group": "Pmn2_1", "property": "refractive index and optical absorption", "method": {"name": "r²SCAN+U by independent particles, moved to HSE06's gap, without excitons, local fields, phonons or spin–orbit coupling", "program": "dft", "known_error": "We have no test on magnets, and in our tests on 54 other crystals with direct gaps over 1.2 eV, it missed the refractive index measured below the gap by 3% on average."}, "notes": ["In a magnet one shift for all transitions is crude, and those within an ion's own shell, which colour many such crystals, are missing.", "The onsets share the error of HSE06's gap. In our tests on 44 magnetic insulators of 3d metals, HSE06 missed the measured gap, mostly an edge of absorption, by 0.7 eV on average, and was usually too wide.", "Coordinates of k are in the reciprocal axes of the conventional cell.", "The remaining notes are on the crystal's structure and ground state.", "The measured crystal that matches it was made under high pressure, and may be only metastable at normal pressure.", "A real form can lie above another if it is made at high pressure or temperature. DFT can also misrank two forms, as r²SCAN puts rutile above anatase, and hcp Co above bcc.", "In our tests on oxides, the gap in r²SCAN with a U missed measured ones by 0.5 eV on average, and was about as often too wide as too narrow.", "r²SCAN+U can choose the wrong magnetic order, or give one to a crystal that really has none."], "structure": {"cell": {"a": 3.011, "b": 4.457, "c": 4.967}, "sites": [["Fe", "2a", 0, 0.2197, 0], ["O", "2a", 0, 0.0068, 0.3399], ["O", "2a", 0, 0.4955, 0.6447], ["H", "2a", 0, 0.3199, 0.5202]], "relaxed_in": "r²SCAN+U (U = 2.5 eV on Fe)", "starting_structure": "a measured one from the Crystallography Open Database"}, "values": {"refractive_index_at_long_wavelengths": 2.15, "electronic_permittivity": 4.6, "refractive_index_at_589_nm": 2.25, "refractive_index_at_589_nm_by_polarisation": {"along a": 2.23, "along b": 2.2, "along c": 2.3}, "birefringence_at_long_wavelengths": 0.081, "birefringence_at_589_nm": 0.106, "abbe_number": 14, "onset_of_direct_absorption_at_1_per_μm_eV": 3.54, "onset_above_band_gap_eV": 0.31, "onset_of_direct_absorption_at_10_per_μm_eV": 3.82, "direct_absorption_at_589_nm_per_μm": 0, "efficiency_of_an_ideal_solar_cell_0.5_μm_thick_by_direct_absorption_percent": 1.2}, "measured": ["Measured on FeO(OH) (goethite (α), Pnma): refractive index 2.39 (at 589 nm, single value).", "Measured on FeO(OH) (goethite, Pnma): refractive index 2.393 (at 589 nm).", "Measured on FeO(OH) (goethite, Pnma): refractive index 2.4 (at 589 nm).", "Measured on FeO(OH) (goethite (α), Pnma): refractive index 2.39 (at 589 nm, anisotropic crystal).", "Measured on FeO(OH) (goethite, Pnma): size of the birefringence 0.14 (at 589 nm).", "Measured on FeO(OH) (goethite, Pnma): size of the birefringence 0.15 (at 589 nm)."], "ground_state": {"method": "r²SCAN+U", "program": "dft", "energy_above_hull_meV_per_atom": 6, "magnetic_order": "antiferromagnetic"}, "notes_on_the_results": {"notes": ["Every transition is moved up by 0.98 eV, which makes the least direct gap 3.24 eV, as in HSE06. That is also its band gap, to within 0.02 eV.", "The transition across r²SCAN+U's least direct gap, at the zone-boundary point k = (0, 0, 0.5), is forbidden or nearly so: its Kane energy 2|p|²/m is under 0.01 eV. The first transition at that point whose mean Kane energy is 1 eV or more lies 1.82 eV higher.", "Some polarisation reaches 1 per μm at 3.46 eV, and at 3.55 eV all of them do, a spread of 0.09 eV. By axis, it is first reached at 3.46 eV along a, 3.55 eV along b and 3.54 eV along c.", "Up to 10 eV, the mean ε₂, smoothed, has peaks of 6.2 at 5.3 eV, 4.5 at 6.5 eV and 4.1 at 7.5 eV.", "The remaining notes are on the crystal's structure and ground state.", "The crystal lies 6 meV per atom above another structure of this formula, a measured one (COD 2211652) in space group Pnma."]}, "run_times": {"this_property": ["HSE06 single point with band energies (8 atoms, 108 k-points, bands at 10 k-points, spin-polarised): 24 s on 16 vCPUs (AMD EPYC).", "r²SCAN+U single point with independent-particle optics, 2 runs (8 atoms, 540 k-points, spin-polarised): 90 s (1 k-point for the optics, 21 empty bands) and 12 min (29 empty bands) on 4 vCPUs (AMD EPYC).", "Together these used 60 vCPU-minutes."]}}